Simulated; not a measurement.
{"formula": "NaCr2CmO8", "space_group": "I-4m2", "property": "band gap", "method": {"name": "HSE06, without phonons or spin–orbit coupling, but for the values that name the coupling", "program": "dft", "known_error": "We have no test on such magnets, and in our tests on four magnetic dioxides of actinides HSE06 missed the measured gap by 0.3 eV on average."}, "notes": ["Whether the gap is direct is judged in the zone of the magnetic cell, which is twice as large as the crystal's primitive cell and folds its bands.", "That is with the moments along c, and is only an estimate, since a magnet's band edges may be other states in the two methods.", "The remaining notes are on the crystal's structure and ground state.", "Nearly all the compounds of Cm from which the hull is built are copies of like elements' compounds, so a missing competing phase is likelier than usual.", "r²SCAN can choose the wrong magnetic order, or give one to a crystal that really has none."], "structure": {"cell": {"a": 7.247, "c": 6.295}, "sites": [["Na", "2a", 0, 0, 0], ["Cr", "2b", 0, 0, 0.5], ["Cr", "2c", 0, 0.5, 0.25], ["Cm", "2d", 0, 0.5, 0.75], ["O", "8i", 0.1827, 0, 0.3464], ["O", "8i", 0.3227, 0, 0.9124]], "relaxed_in": "r²SCAN", "starting_structure": "a guess, made by putting other elements into another crystal's structure, with its cell estimated from like compounds, by learned potentials and a fit to DFT's volumes"}, "values": {"band_gap_eV": 3.43, "gap_type": "direct", "least_direct_gap_eV": 3.43, "band_gap_with_spin_orbit_eV": 2.81}, "ground_state": {"method": "r²SCAN", "program": "dft", "energy_above_hull_meV_per_atom": 0, "band_gap_eV": 2.03, "band_gap_with_spin_orbit_eV": 1.42, "magnetic_order": "antiferromagnetic"}, "notes_on_the_results": {"notes": ["The gap with spin–orbit coupling is HSE06's, less the 0.62 eV that the coupling takes from the gap in r²SCAN on this structure."]}, "run_times": {"this_property": ["HSE06 single point with band energies (24 atoms, 24 k-points, bands at 2 k-points, spin-polarised): 2.9 min on 16 vCPUs (AMD EPYC)."]}}